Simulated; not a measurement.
{"formula": "SmCrS3", "space_group": "Pnma", "property": "band gap", "method": {"name": "HSE06, without phonons or spin–orbit coupling", "program": "our DFT code", "known_error": "In our tests on 44 magnetic insulators of 3d metals, HSE06 missed the measured gap, mostly an edge of absorption, by 0.7 eV on average, and was usually too wide."}, "notes": ["Real 4f levels can lie within the gap, and absorb light below it.", "HSE06 can open a false gap in a magnetic chalcogenide, pnictide or intermetallic compound of V, Cr, Fe, Co or Ni that is really a metal, or make a real gap far too wide: in one of our tests three times the measured one.", "The remaining notes are on the crystal's structure and ground state.", "The measured crystal that matches it was made under high pressure, and may be only metastable at normal pressure.", "Sm is calculated as trivalent, with its 4f electrons held in the core, so their moment and levels are left out. Its PAW file is pslibrary's, regenerated with an added f projector that was set by agreement with VASP.", "Sm's empty 4f level may really lie below the conduction band, and narrow the gap.", "r²SCAN can choose the wrong magnetic order, or give one to a crystal that really has none."], "caution": "The crystal's structure or ground state is in some doubt; see the notes after the results.", "structure": {"cell": {"a": 7.668, "b": 3.749, "c": 13.037}, "sites": [["Sm", "4c", 0.0908, 0.25, 0.1712], ["Cr", "4c", 0.345, 0.25, 0.949], ["S", "4c", 0.1943, 0.25, 0.7894], ["S", "4c", 0.3394, 0.25, 0.5058], ["S", "4c", 0.4833, 0.25, 0.1113]], "relaxed_in": "r²SCAN", "starting_structure": "a calculated one from the Materials Project"}, "values": {"band_gap_eV": 1.06, "gap_type": "direct", "valence_top_at": "Γ", "conduction_bottom_at": "Γ", "least_direct_gap_eV": 1.06}, "ground_state": {"method": "r²SCAN", "program": "our DFT code", "energy_above_hull_meV_per_atom": 0, "band_gap_eV": 0.65, "magnetic_order_without_4f_moments": "antiferromagnetic"}, "notes_on_the_results": {"notes": ["The remaining notes are on the crystal's structure and ground state.", "Against the structure on which the magnetic orders were first compared, the lowest one's relaxation strains the crystal by up to 1.6% and shifts atoms by up to 0.07 Å."]}, "run_times": {"this_property": ["Our DFT code, HSE06 single point with band energies, 2 runs (20 atoms, 24 k-points, bands at 1 k-point, spin-polarised): 6.9 to 9.6 min each on 16 vCPUs (AMD EPYC).", "Our DFT code, PBEsol+U single point, 6 runs (20 atoms, 8 k-points, spin-polarised): 15 to 22 s each on 4 vCPUs (AMD EPYC), summing to 1.9 min.", "Our DFT code, PBEsol+U search for the lowest filling of the orbitals (20 atoms, 8 k-points, spin-polarised, light settings): 11 s on 4 vCPUs (AMD EPYC).", "Together these used 4.5 vCPU-hours."]}}